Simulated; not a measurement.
{"formula": "Cs2Ni(SO4)2·6H2O", "space_group": "P2_1/c", "property": "relaxed structure and formation energy", "method": {"name": "r²SCAN+U (U = 2.4 eV on Ni)", "program": "dft", "known_error": "On oxides and halides with a U in our tests, it missed measured formation enthalpies by 0.03 eV per atom and volumes by 1% on average. Its competing phases and elements may have used any of our builds. Put on one zero, their energies agreed within 0.13 meV per atom in nine of ten, but about one magnetic run in fifty ended in another state."}, "notes": ["A learned potential took the relaxation's first steps, and DFT finished it. No distortion of lower symmetry was looked for, except any that an order of spins or orbitals brings, so the crystal may be unstable against one.", "The hull is built from a list of measured and predicted phases of these elements, in the same method. Most of those were relaxed by a learned potential and then loosely by DFT, which in a few left the potential's cell as it was.", "The energies of the metals with a U, and of O₂, F₂ and Cl₂, each have a shift that is fitted to measured formation enthalpies.", "The formation energy leaves out zero-point energy, which matters with so much hydrogen.", "A label such as H1 counts that element's sites, in the structure's order.", "The formation energy is relative to bcc Cs, Ni's fitted energy, H₂ molecules, orthorhombic S₈ and O₂'s fitted energy.", "Our list of phases has no other structure of this formula, so none was compared.", "In our tests on oxides of divalent Mn or Ni, the gap in r²SCAN with a U was mostly too narrow, by up to 1.8 eV.", "r²SCAN+U can choose the wrong magnetic order, or give one to a crystal that really has none."], "caution": "Some of these results are doubtful; see the notes after them.", "values": {"formation_energy_eV_per_atom": -1.436, "energy_above_hull_meV_per_atom": 0, "band_gap_eV": 4.98, "gap_is_direct": false, "least_direct_gap_eV": 5.08, "density_g_per_cm3": 2.9, "volume_Å3_per_atom": 11.54, "magnetic_order": "ferromagnetic", "kind_of_order_is_decided_in_this_method": false, "net_moment_μB_per_formula_unit": 2.0, "dimensions_of_bonding": 3, "is_polar": false, "nearest_neighbours_Å": {"H–O": 0.98, "S–O": 1.48, "Ni–O": 2.04, "Cs–O": 3.05}, "neighbours": {"Cs": "10 O at 3.05 to 3.65 Å [1 more O at 3.85 Å]", "Ni": "6 O (2 at 2.04, 2 at 2.07 and 2 at 2.09 Å) [NiO₆ octahedron]", "H1, H3, H5 and H6": "1 O at 0.98 Å, facing 1 O at 1.76 to 1.80 Å (O–H···O 166 to 171°)", "H2 and H4": "1 O at 0.98 Å, facing 1 O at 1.69 to 1.74 Å (O–H···O 168 to 173°)", "S": "4 O (2 at 1.48 and 2 at 1.49 Å)", "O1, O3 and O5": "2 H at 0.98 Å (104 to 109° apart), 1 Ni at 2.04 to 2.09 Å and 1 Cs at 3.28 to 3.65 Å", "O2 and O7": "1 S at 1.49 Å and 1 Cs at 3.05 to 3.10 Å", "O4": "1 S at 1.48 Å and 3 Cs (1 at 3.24, 1 at 3.34 and 1 at 3.47 Å)", "O6": "1 S at 1.48 Å and 2 Cs at 3.10 and 3.11 Å"}, "shortest_distances_of_other_pairs_Å": {"Cs–S": 3.72}, "lowest_mixture_of_other_formulas": [{"formula": "NiSO4·6H2O", "space_group": "P4_32_12", "share_of_atoms": 0.774, "formation_energy_eV_per_atom": -1.221}, {"formula": "Cs2SO4", "space_group": "Pnma", "share_of_atoms": 0.226, "formation_energy_eV_per_atom": -2.128, "structure_is_from": "the Materials Project"}], "energy_above_that_mixture_meV_per_atom": -10}, "structure": {"cell": {"a": 6.362, "b": 12.744, "c": 9.227, "beta": 106.93}, "sites": [["Cs", "4e", 0.3543, 0.1452, 0.6302], ["Ni", "2a", 0, 0, 0], ["H", "4e", 0.0152, 0.6809, 0.6493], ["H", "4e", 0.0737, 0.5942, 0.7745], ["H", "4e", 0.0844, 0.1283, 0.2344], ["H", "4e", 0.3079, 0.6383, 0.5234], ["H", "4e", 0.3145, 0.0977, 0.2076], ["H", "4e", 0.3331, 0.558, 0.404], ["S", "4e", 0.259, 0.6457, 0.1039], ["O", "4e", 0.0119, 0.1071, 0.8312], ["O", "4e", 0.0588, 0.6825, 0.1415], ["O", "4e", 0.1579, 0.1113, 0.1577], ["O", "4e", 0.1978, 0.5784, 0.9677], ["O", "4e", 0.2943, 0.563, 0.499], ["O", "4e", 0.3865, 0.7375, 0.0789], ["O", "4e", 0.3986, 0.5836, 0.2332]], "relaxed_in": "r²SCAN+U (U = 2.4 eV on Ni)", "before_relaxation": {"source": "a calculated one from the Materials Project", "space_group": "P2_1/c", "cell": {"a": 6.434, "b": 12.87, "c": 9.291, "beta": 106.3}, "sites": [["Cs", "4e", 0.3514, 0.1442, 0.6274], ["Ni", "2a", 0, 0, 0], ["H", "4e", 0.0118, 0.6815, 0.6495], ["H", "4e", 0.0734, 0.5953, 0.7756], ["H", "4e", 0.0837, 0.13, 0.2341], ["H", "4e", 0.3073, 0.6379, 0.526], ["H", "4e", 0.3142, 0.0984, 0.2069], ["H", "4e", 0.3293, 0.5592, 0.4022], ["S", "4e", 0.259, 0.6483, 0.1052], ["O", "4e", 0.015, 0.1075, 0.8294], ["O", "4e", 0.0577, 0.684, 0.142], ["O", "4e", 0.1585, 0.1123, 0.1573], ["O", "4e", 0.2026, 0.5822, 0.9681], ["O", "4e", 0.291, 0.5629, 0.4984], ["O", "4e", 0.3867, 0.7404, 0.0818], ["O", "4e", 0.3965, 0.5856, 0.2331]]}}, "measured": ["Measured at an unlisted temperature: a = 6.358 Å, b = 12.767 Å, c = 9.259 Å and β = 107.00° (Euler et al., Zeitschrift für Kristallographie - New Crystal Structures 218, 409, 2003; COD 8100510). The relaxed volume is 0.4% smaller. In the measured cell, the relaxed fractional coordinates put every atom but H within 0.04 Å of its measured place, and every H within 0.32 Å. A measured place of H is often rough, above all where it was found with X-rays, which hardly see H and put it too near the atom that it is bonded to."], "notes_on_the_results": {"notes": ["The lowest orders that were compared lie within 1 meV per magnetic atom of each other, so in this method the crystal would order only below about 10 K, if at all, unless other pairs of spins couple more strongly.", "The relaxed crystal is itself among the listed phases, one from the Materials Project, and the Materials Project or the COD lists a sample in its space group.", "The magnetic order is undecided, since the lowest states are too close to rank with confidence.", "Occupations of the d shells' natural orbitals, out of 1 for each spin, with U = 2.4 eV on Ni: Ni, majority 1.00 × 5 and minority 1.00 × 3, 0.13, 0.11.", "The band gap runs from the top of the valence bands at the zone-boundary point k = (0.5, 0, 0) in the majority spin to the bottom of the conduction bands at Γ in the other. The least direct gap within one spin lies at Γ. Here k is in the reciprocal axes of the conventional cell."]}, "run_times": {"relaxation_and_ground_state": ["The learned potential PET-OMat, first guess at the structure, which DFT may not use (62 atoms): 30 s on 4 vCPUs (AMD EPYC).", "r²SCAN+U single point, 12 runs: from 13 s (62 atoms, 12 k-points, light settings) to 40 s (62 atoms, 63 k-points, spin-polarised) on 16 vCPUs (AMD EPYC), summing to 4.5 min.", "r²SCAN+U relaxation (62 atoms, 12 k-points, spin-polarised, 7 steps): 34 s on 16 vCPUs (AMD EPYC).", "r²SCAN+U single point with band energies, 2 runs (62 atoms, 63 k-points, spin-polarised): 69 s (bands at 33 k-points) and 90 s (bands at 70 k-points) on 16 vCPUs (AMD EPYC).", "Together these used 2.1 vCPU-hours."]}}